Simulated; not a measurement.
{"formula": "MgZnSe2", "space_group": "P-4m2", "property": "point defect", "of": {"defect": "Se on Zn's site"}, "method": {"name": "HSE06 supercell at one k-point, with the atoms relaxed from where r²SCAN+rVV10 left them after a search in PBEsol, and corrected for its size, with r²SCAN+rVV10's changes of energy in a larger supercell of 96 atoms", "program": "VASP 6.6.1, with our DFT code for the band gap and the permittivities, and pydefect 0.10.1 for the correction", "known_error": "This sort of defect wasn't checked systematically, but donors' levels deeper than 0.1 eV were 0.3 eV from measured ones on average, and anion vacancies' 0.5 eV; those tests had no larger supercell and no relaxation in the hybrid."}, "notes": ["Charges from +4 to −2 were calculated, in a supercell of 48 atoms whose images lie 10.8 Å apart. There, at one mean-value k-point, away from Γ, VASP relaxed 24 defect structures with PBEsol, and then, with r²SCAN+rVV10, the best at each charge that the defect held. A relaxation stops, often at its first step in the second functional, once it is predicted to gain under 4 meV more in the first or 8 meV in the second, and that gain is counted. One that runs out of steps may have up to 50 meV left. The size correction (after Kumagai and Oba) uses a static permittivity of 7.8 to 8.1 by axis.", "Only the nearest neighbours are listed, so longer bonds may be left out.", "The remaining notes are on the crystal's structure and ground state.", "The gap in r²SCAN+rVV10 is typically 20 to 30% too narrow, by our tests."], "caution": "Some of these results are doubtful; see the notes after them.", "structure": {"cell": {"a": 4.08, "c": 5.817}, "sites": [["Mg", "1a", 0, 0, 0], ["Zn", "1c", 0.5, 0.5, 0.5], ["Se", "2g", 0, 0.5, 0.2629]], "relaxed_in": "r²SCAN+rVV10", "starting_structure": "an ordered model of a disordered alloy, made by putting other elements into a structure from the Materials Project or the Crystallography Open Database and relaxing it with the learned potential PET-OMat"}, "values": {"host_band_gap_eV": 2.94, "stable_charges": [2, 1, 0, -2], "further_charges_may_be_stable": true, "transition_levels": [{"charges": "+2/+1", "above_valence_band_eV": 0.41, "below_conduction_band_eV": 2.53}, {"charges": "+1/0", "above_valence_band_eV": 0.76, "below_conduction_band_eV": 2.18}, {"charges": "0/-2", "above_valence_band_eV": 1.97, "below_conduction_band_eV": 0.97}]}, "ground_state": {"method": "r²SCAN+rVV10", "program": "our DFT code", "energy_above_hull_meV_per_atom": 30, "magnetic_order": "none"}, "notes_on_the_results": {"notes": ["VASP then relaxed the perfect cell and five of the defect's structures in HSE06, on the same lattice but without dispersion forces. The perfect cell's atoms moved by up to 0.01 Å, which gained 0.00 eV, and the defect's structures were given the same moves beforehand. The valence-band top is the perfect cell's highest level, moved by r²SCAN's step from its k-point to the true top, and the gap of 2.9 eV is HSE06's by our DFT code.", "With r²SCAN+rVV10, VASP also relaxed the states that are stable or nearly so in a larger supercell, of 96 atoms whose images lie 14.2 Å apart, and corrected them likewise. That changed their energies by −0.04 eV at +2, +0.01 eV at +1, +0.05 eV at 0, −0.01 eV at −1 and −0.04 eV at −2. HSE06 wasn't run in that cell, and its energies at those charges are given the same changes.", "As the Fermi level rises through the gap, the defect's charge goes from +2 to +1, then 0, then −2. (+2/+1) lies 0.41 eV above the valence-band top and 2.53 eV below the conduction-band bottom. (+1/0) lies 0.76 eV above the valence-band top and 2.18 eV below the conduction-band bottom. (0/−2) lies 1.97 eV above the valence-band top and 0.97 eV below the conduction-band bottom. It takes more than one electron at once, but there the charge −1 lies 0.03 eV higher, so near that a negative U isn't shown.", "Counting from the valence-band top, the study from r²SCAN+rVV10's energies, in the same gap, has (+2/+1) at 0.35 eV; (+1/0) at 0.79 eV; (0/−1) at 1.90 eV; (−1/−2) at 1.90 eV.", "At a charge of +2, it has 4 Se at 2.51 to 2.58 Å, where Zn had 4 Se at 2.47 Å. At a charge of +1, with one unpaired electron and 84% of the atoms' spin on two Se, it has 4 Se at 2.47 to 3.01 Å, where Zn had 4 Se at 2.47 Å, and lies 0.5 Å off the site. At a charge of 0, it has 3 Se at 2.49 to 2.58 Å, where Zn had 4 Se at 2.47 Å, and lies 0.9 Å off the site. At a charge of −2, it has 2 Se at 2.46 to 2.81 Å and 2 Mg at 2.63 Å, where Zn had 4 Se at 2.47 Å, and lies 1.6 Å off the site, and one Se atom has moved 1.2 Å away from the defect's site.", "The defect's own relaxation in HSE06 gained 0.02 eV at +2, 0.01 eV at +1, 0.02 eV at 0, 0.06 eV at −1 and 0.01 eV at −2.", "The following capture's numbers are only for information, and aren't settled, since one of its two states isn't counted as stable. At a charge of −2 the defect can capture a hole from the valence-band top, which frees 1.94 eV. The atoms then move, by 7.8 amu^½ Å in mass-weighted distance, and give 0.54 eV to phonons, so the emission peaks at 1.40 eV. Of that relaxation, 0.12 eV is the correction for the cell's size, mostly for the ions' polarisation beyond it. The motion and its forces are only those within the cell. By the forces that set off that motion, the phonons' mean energy is 20 meV, and so the Huang–Rhys factor is 26. That makes the band 0.25 eV wide at half its height in the cold, and 0.40 eV at 300 K. The two states' parabolas cross 0.91 eV up, which is the classical barrier to capture without light. Any error in HSE06's gap passes into these energies. This capture is at the level (−1/−2), 1.94 eV above the valence-band top and 1.00 eV below the conduction-band bottom. That isn't among the levels above, since the state at a charge of −1 misses being stable by 0.03 eV where it comes nearest. In that state, with one unpaired electron and 83% of the atoms' spin on two Se, it has 3 Se at 2.48 to 2.99 Å and 1 Mg at 2.91 Å, where Zn had 4 Se at 2.47 Å, and lies 1.2 Å off the site, and one Se atom has moved 0.8 Å away from the defect's site.", "HSE06 often makes so wide a gap too narrow, by a few tenths of an eV or, in the widest, by over 2 eV, so levels may lie further from one edge or both than is given, and one just inside the true gap may be missed.", "The remaining notes are on the crystal's structure and ground state.", "Another structure of this formula, one from Alexandria in space group Pna2_1, lies 6 meV per atom below the crystal."]}, "run_times": {"this_property": ["Our DFT code, r²SCAN single point, 2 runs (4 atoms): 5 s (96 k-points) and 6 s (392 k-points) on 4 vCPUs (AMD EPYC).", "Our DFT code, r²SCAN single point with band energies, 3 runs (4 atoms): from 4 s (96 k-points, bands at 3 k-points) to 8 s (96 k-points, bands at 78 k-points) on 4 vCPUs (AMD EPYC), summing to 17 s.", "Our DFT code, HSE06 single point with band energies (4 atoms, 108 k-points, bands at 1 k-point): 15 s on 16 vCPUs (AMD EPYC).", "Our DFT code, r²SCAN DFPT Γ-point phonons, permittivity and Born charges with their ground state (4 atoms, 150 k-points, further k-points of its own for the field's response): 31 s on 4 vCPUs (AMD EPYC).", "pydefect, finite-size charge corrections, 33 runs: 2 to 3 s each on 4 vCPUs, summing to 69 s.", "Its runs, timed or not, include those on the perfect crystal, and the semilocal search for the defect's structures."]}}